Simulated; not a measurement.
{"formula": "AgIn2PSe2", "space_group": "I-4m2", "property": "point defect", "of": {"defect": "C on P's site"}, "method": {"name": "r²SCAN+rVV10 supercell at one k-point, searched from several starting structures in PBEsol, corrected for its size, and set against HSE06's band edges", "program": "VASP 6.6.1, with our DFT code for the band edges and the permittivity, and pydefect 0.10.1 for the correction", "known_error": "Twenty-four acceptors' levels were 0.26 eV from measured ones on average, and mostly too deep; formation energies were 0.5 eV off for Schottky and Frenkel pairs, nearly all in halides, and a like calculation of neutral oxygen vacancies was 0.8 eV off."}, "notes": ["Charges from +1 to −1 were calculated, in a supercell of 54 atoms whose images lie 12.5 Å apart. There, at one mean-value k-point, away from Γ, VASP relaxed eight defect structures with PBEsol, and then, with r²SCAN+rVV10, the best at each charge that the defect held. A relaxation stops, often at its first step in the second functional, once it is predicted to gain under 4 meV more in the first or 8 meV in the second, and that gain is counted. One that runs out of steps may have up to 50 meV left. The size correction (after Kumagai and Oba) uses a static permittivity of 10.1 to 11.3 by axis, from our DFT code's perturbation theory with r²SCAN. That functional gives this crystal a direct gap of only 0.37 eV, so the permittivity is a rough one, from a coarse k-mesh that avoids the points of high symmetry.", "Only the nearest neighbours are listed, so longer bonds may be left out.", "The remaining notes are on the crystal's structure and ground state.", "r²SCAN+rVV10 puts Cu's and Ag's filled d levels too high, so such a compound's gap is typically 0.6 to 1.1 eV too narrow, and can close."], "structure": {"cell": {"a": 4.18, "c": 18.456}, "sites": [["Ag", "2a", 0, 0, 0], ["In", "4e", 0, 0, 0.3289], ["P", "2c", 0, 0.5, 0.25], ["Se", "4f", 0, 0.5, 0.5865]], "relaxed_in": "r²SCAN+rVV10", "starting_structure": "a calculated one, made by putting other elements into a structure from the Materials Project or the Crystallography Open Database and relaxing it with the learned potential PET-OMat"}, "values": {"host_band_gap_eV": 0.86, "stable_charges": [0, -1], "transition_levels": [{"charges": "0/-1", "above_valence_band_eV": 0.06, "below_conduction_band_eV": 0.79, "kind": "shallow acceptor"}], "formation_energy_with_fermi_level_at_valence_band_top_eV": {"0": 3.25, "-1": 3.31}, "formation_energy_with_fermi_level_in_mid_gap_eV": 2.88, "growth_for_these_energies": {"favours_the_defect": "most", "chemical_potentials_from_elements_at_0_K_eV": {"C": 0.0, "P": -0.06}, "in_equilibrium_with": ["the phases into which the crystal would decompose, in its place", "elemental Ag", "elemental C", "solid AgP₂ from the Materials Project"]}}, "ground_state": {"method": "r²SCAN+rVV10", "program": "our DFT code", "energy_above_hull_meV_per_atom": 16, "magnetic_order": "none"}, "notes_on_the_results": {"notes": ["Aligned by the mean electrostatic potential, HSE06's valence-band top lies 0.34 eV below r²SCAN+rVV10's, and its conduction-band bottom 0.20 eV above r²SCAN+rVV10's, whose gap is 0.32 eV with the supercell's settings. Unless it is said below, a deep level stays put while those edges move, so its depth changes by that edge's shift.", "The level (0/−1) is shallow: no deeper state of its hole was found by a search that began in PBEsol, and a hydrogen-like model with a calculated band mass of 0.53 free-electron masses binds it by roughly 0.061 eV.", "At a charge of −1, it has 4 In at 2.22 Å, where P had 4 In at 2.55 Å.", "These energies put the crystal 16 meV per atom above its competing phases of other formulas, which is within the functional's error, so it is taken as level with them, which narrows the chemical potentials' range or fixes them."]}, "run_times": {"this_property": ["Our DFT code, r²SCAN single point, 2 runs (6 atoms): 8 s (64 k-points) and 12 s (243 k-points) on 4 vCPUs (AMD EPYC).", "Our DFT code, r²SCAN single point with band energies, 4 runs (6 atoms): from 8 s (147 k-points, bands at 4 k-points) to 20 s (144 k-points, bands at 92 k-points) on 4 vCPUs (AMD EPYC), summing to 49 s.", "Our DFT code, HSE06 single point, 2 runs (6 atoms, 147 k-points): 35 to 42 s each on 16 vCPUs (AMD EPYC).", "Our DFT code, r²SCAN DFPT permittivity and Born charges with their ground state (6 atoms, 64 k-points): 3.1 min on 4 vCPUs (AMD EPYC).", "Our DFT code, r²SCAN DFPT Γ-point phonons with their ground state (6 atoms, 64 k-points): 12 min on 4 vCPUs (AMD EPYC).", "pydefect, finite-size charge corrections, 8 runs: 2 to 3 s each on 4 vCPUs, summing to 17 s.", "Its runs, timed or not, include those on the perfect crystal, and any on an element, but not those behind its hull of competing phases."]}}